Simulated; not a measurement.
{"formula": "CaMg(CO3)2", "space_group": "R-3", "property": "Raman spectrum", "method": {"name": "harmonic modes at Γ, from force constants, Born charges and Raman tensors by perturbation theory in r²SCAN, with Placzek's formula for a powder's areas at 532 nm and 300 K, off resonance", "program": "The DFT code, with our own scripts for the modes, their symmetries and their areas", "known_error": "In our tests on 40 insulators, half of 110 measured Raman lines were met within 1.4%, and nine in ten within 7%; the line of largest area was the one that is measured strongest in 8 of 10 crystals (whose spectra we took from memory), and no efficiency was set against a measured one."}, "notes": ["Strongest means of largest area. Widths aren't calculated, and a narrow line may stand taller.", "Only a few kinds of bond are examined in naming a mode's motion, so it may also stretch others.", "The remaining notes are on the crystal's structure and ground state.", "The gap in r²SCAN is typically 20 to 30% too narrow, by our tests."], "caution": "Some of these results are doubtful; see the notes after them.", "values": {"lines_allowed_by_symmetry": 8, "strongest_line_cm-1": 1105, "strongest_line_percent_of_area": 43, "strongest_line_efficiency_1e-9_per_cm_per_sr": 38, "total_efficiency_1e-9_per_cm_per_sr": 88, "lines": [{"frequency_cm-1": 182, "symmetry": "Eg", "area_percent_of_strongest": 37, "kinetic_energy_and_motion": "O 84%, C 16%; shifts CO₃ groups"}, {"frequency_cm-1": 231, "symmetry": "Ag", "area_percent_of_strongest": 2, "kinetic_energy_and_motion": "O 93%; turns CO₃ groups"}, {"frequency_cm-1": 307, "symmetry": "Eg", "area_percent_of_strongest": 65, "kinetic_energy_and_motion": "O 97%; turns CO₃ groups"}, {"frequency_cm-1": 346, "symmetry": "Ag", "area_percent_of_strongest": 1, "kinetic_energy_and_motion": "O 83%, C 17%; shifts CO₃ groups"}, {"frequency_cm-1": 723, "symmetry": "Eg", "area_percent_of_strongest": 15, "kinetic_energy_and_motion": "O 93%; bends CO₃ groups"}, {"frequency_cm-1": 870, "symmetry": "Ag", "area_percent_of_strongest": "<1", "kinetic_energy_and_motion": "C 76%, O 24%; bends CO₃ groups"}, {"frequency_cm-1": 1105, "symmetry": "Ag", "area_percent_of_strongest": 100, "kinetic_energy_and_motion": "O 100%; stretches C–O symmetrically"}, {"frequency_cm-1": 1453, "symmetry": "Eg", "area_percent_of_strongest": 11, "kinetic_energy_and_motion": "C 74%, O 26%; stretches C–O antisymmetrically"}], "optical_modes_by_where_symmetry_allows_them": {"Raman": "4Ag + 4Eg", "infrared": "5Au + 5Eu"}, "mean_electronic_permittivity": 2.66}, "structure": {"cell": {"a": 4.81, "c": 15.937}, "sites": [["Ca", "3a", 0, 0, 0], ["Mg", "3b", 0, 0, 0.5], ["C", "6c", 0, 0, 0.2427], ["O", "18f", 0.0342, 0.2826, 0.2437]], "relaxed_in": "r²SCAN", "starting_structure": "a measured one from the Crystallography Open Database"}, "ground_state": {"method": "r²SCAN", "program": "dft", "energy_above_hull_meV_per_atom": 0, "magnetic_order": "none"}, "notes_on_the_results": {"notes": ["The line at 307 cm⁻¹ is 65% as strong as the strongest, so the calculation's error could make them change places.", "In the vibration at 1105 cm⁻¹, with the largest move of an atom taken as 0.1 Å, the first-order changes of length include +0.10 Å for C–O (1.28 Å long), −0.06 Å for Mg–O (2.08 Å long) and −0.04 Å for Ca–O (2.38 Å long).", "A separate calculation of its harmonic spectrum, by frozen waves, found no imaginary mode at its own wavevectors."]}, "run_times": {"this_property": ["r²SCAN DFPT Γ-point phonons, permittivity and Born charges with their ground state (10 atoms, 98 k-points, further k-points of its own for the field's response): 12 s on 16 vCPUs (AMD EPYC).", "r²SCAN DFPT Raman tensors and χ⁽²⁾ with their ground state (10 atoms, 4×4×4 k-mesh, further k-points of its own for the field's response): 12 s on 16 vCPUs (AMD EPYC).", "Together these used 6.4 vCPU-minutes."]}}